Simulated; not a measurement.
{"formula": "C15H10ClFO3S", "space_group": "P-1", "property": "orbital make-up of the electronic states", "method": {"name": "r²SCAN+rVV10, with Löwdin's projections of the states", "program": "our DFT code", "known_error": "In our tests on 61 crystals, our DFT code and VASP agreed within 0.05 eV on a centre and 1 point on a share nine times in ten, but another choice of orbitals often changes a share by 10 to 60% of itself, and typically moves a centre by 0.1 eV, or by 0.3 for an early metal's d and 0.7 for a metal's p."}, "notes": ["Our DFT code projects the states on free atoms' orbitals, made orthogonal by Löwdin's method, and our own script averages over energy, so counts and shares are approximate.", "A shell's centre is the mean energy of the middle 80% of its filled states, over all its element's atoms, and its marks are the means around their 10% and 90% points. Its count includes its share of the bonds, so a formally empty shell has one too.", "Energies are from the valence-band top, and states are counted down to −12 eV. A shell may have gaps between its marks, so its centre is a mean and needn't be a level. Weight in a distant band can pull a mark far out, and the centre too.", "The shares of the highest filled and the lowest empty state are means over any states that are degenerate with them. Those within 0.3 eV can differ, since a flatter band nearby can outweigh that state.", "The rest of the states lies in shells that aren't named, such as most elements' outer s, or in no orbital, as between the atoms.", "The remaining notes are on the crystal's structure and ground state.", "In a crystal of molecules, the gap in r²SCAN+rVV10 was typically 35 to 45% narrower than by G₀W₀ in our tests."], "caution": "Some of these results are doubtful; see the notes after them.", "structure": {"cell": {"a": 7.304, "b": 8.824, "c": 11.324, "alpha": 70.76, "beta": 79.05, "gamma": 69.35}, "sites": [["C", "2i", 0.0879, 0.3326, 0.3921], ["C", "2i", 0.1129, 0.3809, 0.2621], ["C", "2i", 0.1179, 0.1778, 0.9302], ["C", "2i", 0.1245, 0.1291, 0.8244], ["C", "2i", 0.1958, 0.3607, 0.4661], ["C", "2i", 0.2183, 0.0562, 0.0284], ["C", "2i", 0.2315, 0.9642, 0.8209], ["C", "2i", 0.2536, 0.4603, 0.2038], ["C", "2i", 0.3259, 0.8906, 0.0266], ["C", "2i", 0.3299, 0.9272, 0.2151], ["C", "2i", 0.3317, 0.4444, 0.4073], ["C", "2i", 0.3347, 0.8425, 0.9195], ["C", "2i", 0.3428, 0.9235, 0.3442], ["C", "2i", 0.3608, 0.4928, 0.2771], ["C", "2i", 0.3981, 0.8095, 0.1494], ["H", "2i", 0.0244, 0.3552, 0.209], ["H", "2i", 0.0375, 0.3046, 0.9357], ["H", "2i", 0.0446, 0.2182, 0.7454], ["H", "2i", 0.1737, 0.3202, 0.5673], ["H", "2i", 0.1948, 0.9611, 0.3901], ["H", "2i", 0.2805, 0.4952, 0.1024], ["H", "2i", 0.4147, 0.4708, 0.4631], ["H", "2i", 0.415, 1.0132, 0.3437], ["H", "2i", 0.4128, 0.7155, 0.914], ["H", "2i", 0.4248, 0.798, 0.3975], ["O", "2i", 0.2227, 0.0776, 0.1419], ["O", "2i", 0.3508, 0.418, 0.6964], ["O", "2i", 0.3645, 0.4582, 0.9024], ["S", "2i", 0.4639, 0.4013, 0.7941], ["Cl", "2i", 0.232, 0.9081, 0.6869], ["F", "2i", 0.0468, 0.7454, 0.5505]], "relaxed_in": "r²SCAN+rVV10", "starting_structure": "a measured one from the Crystallography Open Database"}, "values": {"filled_shells": {"C 2p": {"electrons_per_atom": 2.7, "centre_eV": -4.88, "lower_mark_eV": -9.3, "upper_mark_eV": -0.9}, "H 1s": {"electrons_per_atom": 0.7, "centre_eV": -5.69, "lower_mark_eV": -9.7, "upper_mark_eV": -3.4}, "O 2p": {"electrons_per_atom": 4.6, "centre_eV": -4.07, "lower_mark_eV": -7.9, "upper_mark_eV": -2.0}, "S 3p": {"electrons_per_atom": 1.6, "centre_eV": -7.3, "lower_mark_eV": -10.4, "upper_mark_eV": -4.8}, "Cl 3p": {"electrons_per_atom": 5.1, "centre_eV": -3.03, "lower_mark_eV": -6.3, "upper_mark_eV": -1.3}, "F 2p": {"electrons_per_atom": 5.2, "centre_eV": -5.94, "lower_mark_eV": -9.1, "upper_mark_eV": -3.1}}, "shares_within_0.3_eV_of_the_valence_band_top_percent": {"C 2p": 83, "Cl 3p": 9, "O 2p": 5, "H 1s": 1, "F 2p": 1, "the rest": 1}, "shares_within_0.3_eV_of_the_conduction_band_bottom_percent": {"C 2p": 77, "O 2p": 6, "S 3p": 4, "H 1s": 3, "F 2p": 1, "the rest": 8}, "shares_of_the_highest_filled_state_percent": {"C 2p": 84, "Cl 3p": 13, "H 1s": 1, "the rest": 1}, "shares_of_the_lowest_empty_state_percent": {"C 2p": 79, "O 2p": 5, "H 1s": 4, "S 3p": 3, "F 2p": 1, "the rest": 7}}, "ground_state": {"method": "r²SCAN+rVV10", "program": "our DFT code", "energy_above_hull_meV_per_atom": 278, "magnetic_order": "none"}, "notes_on_the_results": {"notes": ["What a shell has below the lowest energy that is counted, as in the 2s bands of N, O and F, is left out, so its count can be short. That limit may run through a band here, so the marks and centres of S 3p may depend on it."]}, "run_times": {"this_property": ["Our DFT code, r²SCAN+rVV10 single point with density of states (62 atoms, 48 k-points, 336-point k-mesh for the density of states): 3.1 min on 16 vCPUs (Intel Xeon)."]}}